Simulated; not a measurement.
{"formula": "Sr3In11", "space_group": "Immm", "property": "surface energy and work function", "of": {"face": "(0 1 1)", "terminations": ["In, with In at 0.68 Å and Sr at 1.66 Å beneath it as cut", "In, with Sr at 0.97 Å beneath it as cut"]}, "method": {"name": "r²SCAN on a slab", "program": "dft", "known_error": "In our r²SCAN tests, work functions were 0.2 eV too low on average and up to 0.7 (37 faces of 16 crystals), and five elements' mean surface energies within 21% of measurement; compounds' are untested."}, "notes": ["The surface stress is rough: in our test on one face of a metal, it went from 0.8 to 1.9 N/m with the mesh and the thickness.", "The cut breaks 17.9 Sr–In (3.51 to 3.62 Å) and 13.4 In–In (2.99 to 3.34 Å) bonds per nm², for the two new faces together.", "The slab's two sides differ, so its energy and stress are their means, and any pair of numbers is in the order of the terminations.", "The slab is bare and stoichiometric. A learned potential (PET-OMat) chose its cut and starting positions, from which r²SCAN relaxed it, with its middle held. A reconstruction may have been missed, and no other thickness was tried."], "structure": {"cell": {"a": 4.894, "b": 11.352, "c": 14.349}, "sites": [["Sr", "2a", 0, 0, 0], ["Sr", "4i", 0, 0, 0.3138], ["In", "2d", 0.5, 0, 0.5], ["In", "4h", 0, 0.2, 0.5], ["In", "8l", 0, 0.2755, 0.1476], ["In", "8l", 0, 0.374, 0.341]], "relaxed_in": "r²SCAN", "starting_structure": "a calculated one from the Materials Project", "slab": {"atoms": 28, "thickness_A": 17.8, "surface_cell": {"a": 4.89, "b": 9.47, "gamma": 75.0}}}, "values": {"mean_surface_energy_J_per_m2": 0.55, "work_function_eV": [4.01, 3.68], "mean_tensile_surface_stress_averaged_over_directions_N_per_m": 1.0, "outer_atoms_move_out_from_slab_middle_A": [{"In": -0.21}, {"In": -0.22}]}, "ground_state": {"method": "r²SCAN", "program": "dft", "energy_above_hull_meV_per_atom": 7, "magnetic_order": "none"}, "notes_on_the_results": {"notes": ["Another cut of this face gives 0.53 J/m², as the mean of its two sides.", "Another cut of this face gives 0.54 J/m²."]}, "run_times": {"this_property": ["The learned potential PET-OMat, first guess at the structure, which DFT may not use (14 atoms): 8 s on 4 vCPUs (Intel Xeon).", "The learned potential PET-OMat, screening and relaxations of candidate slabs, 3 runs (at most 112 atoms): from 47 s (1 face) to 6.8 min (14 faces) on 16 vCPUs (AMD EPYC), summing to 8.7 min.", "r²SCAN relaxation in a fixed cell, 5 runs (cell with vacuum): from 85 s (28 atoms, 32 k-points, 5 steps) to 2.8 min (28 atoms, 32 k-points, 6 steps) on 16 vCPUs (AMD EPYC), summing to 11 min.", "r²SCAN single point, 9 runs: from 51 s (14 atoms, 576 k-points) to 2.3 min (28 atoms, 288 k-points) on 16 vCPUs (AMD EPYC), summing to 16 min.", "Together these used 9.7 vCPU-hours.", "These runs were for 5 cuts of its faces together."]}}